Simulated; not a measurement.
{"formula": "Sr3Ni2Sb4", "space_group": "C2/m", "property": "Bader charges", "method": {"name": "r²SCAN+rVV10, with Bader's analysis of the density", "program": "our DFT code", "known_error": "In our tests on over 100 crystals, our DFT code's and VASP's mean charges of an element differed by 0.01 e in the median, and by about 0.3 e at most, in perchlorates, where our DFT code's match a calculation with all the electrons."}, "notes": ["Sites are numbered by element in the order of the structure's list, and are given only where an element's atoms differ by 0.05 e or more.", "A Bader charge is not an oxidation state: in a salt it's usually smaller, and in an alloy it also counts how the atoms share the space.", "Our own script averages the atoms' charges, and gives any maximum of the density on a bond between two like atoms of a non-metal or metalloid to those atoms.", "Electrons between the atoms, as in an electride, count as an atom's unless the density has a maximum there.", "The values leave out spin–orbit coupling."], "values": {"mean_charges_e": {"Sr": 1.4, "Ni": -0.51, "Sb": -0.8}, "charges_of_unlike_sites_e": {"Sb1": -0.88, "Sb2": -0.72}, "mean_basin_volumes_Å3": {"Sr": 20.2, "Ni": 20.6, "Sb": 35.8}}, "structure": {"cell": {"a": 12.176, "b": 4.536, "c": 8.961, "beta": 97.9}, "sites": [["Sr", "2a", 0, 0, 0], ["Sr", "4i", 0.348, 0, 0.3447], ["Ni", "4i", 0.4024, 0, 0.7197], ["Sb", "4i", 0.073, 0, 0.3752], ["Sb", "4i", 0.2801, 0, 0.9096]], "relaxed_in": "r²SCAN+rVV10", "starting_structure": "a calculated one from the Alexandria database"}, "ground_state": {"method": "r²SCAN+rVV10", "program": "our DFT code", "energy_above_hull_meV_per_atom": 90, "magnetic_order": "none"}, "run_times": {"this_property": ["Our DFT code, r²SCAN+rVV10 single point with Bader charges (9 atoms, 384 k-points): 16 s on 16 vCPUs (AMD EPYC)."]}}